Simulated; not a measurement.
{"film": "amorphous In–Ga–Zn oxide (In:Ga:Zn = 2:1:1)", "defect": "one H in an oxygen vacancy", "method": "Plane-wave PAW DFT in VASP 6.6.1, with the potentials In_d, Ga_d_GW, Zn, O and H, at 450 eV, in a periodic amorphous cell of about 72 metal atoms, made self-consistent at the one k-point (¼, ¼, ¼). Each run begins with a rough one in PBEsol, which in a charged cell gives a BRMIX warning, as it starts from neutral atoms. Every run is a single point at a structure that r²SCAN relaxed in our DFT code, in a cell that a learned potential had quenched. A defect's structure is a minimum from a search about one site. It needn't be the lowest there, nor its charge the stable one. The cell has one defect for about 100 O, and a uniform background cancels any charge. Its O are matched to the perfect film's by the least movement, which also names any vacant site, and a distance from the defect is from the nearest of that site and its H. r²SCAN and LAK are meta-GGAs, and HSE06 is a screened hybrid. A quadrupole coupling, as NMR sees it, is C_Q = eQV_zz/h, where V_zz is the largest principal value in size of the electric field gradient at the nucleus, with the atoms at rest and no spin. η is that tensor's asymmetry, from 0 to 1, and near 1 the sign of C_Q means little. Q is 2.85783 for ²H, −25.58 for ¹⁷O, 772 for ¹¹⁵In, 107 for ⁷¹Ga and 122 for ⁶⁷Zn, in mb (Pyykkö, Mol. Phys. 116, 1328, 2018), the last good to 8%. The cores are frozen, so their polarisation is left out. The atoms described are any H, any hydroxyl's O, the nearest metal to any H on metal and, where electrons are trapped, the nearby metal or pair of metals whose spheres gain most s electrons in r²SCAN. Beside an H, those must also match the metals that hold the electrons in our DFT code. If that leaves no O or no metal, the most changed one is added, which is that within 4 Å whose 1s level the defect moves most, up or down. In, Ga and Zn count as bonded to O within 2.65, 2.35 and 2.5 Å, and to H within 2.45, 2.2 and 2.25, and H to O within 1.3.", "film's_making": "The film is modelled by 8 cubic, periodic and stoichiometric cells of 171 atoms, with no surface and no hydrogen of their own. A learned potential cooled each from a melt, at 10 K/ps from 1,900 to 700 K, at no pressure. r²SCAN relaxed the cells to zero pressure, though a cube keeps a shear stress of about 1 GPa, and aged them: it put a vacancy (neutral, and +2) or a proton at each O, or a hydride beside each metal atom, relaxed, undid that and relaxed again, and kept any form that was over 0.04 eV lower with no O–O or metal–metal bond. A wider search can still find lower ones. A sputtered or ALD film isn't made so, and its structure may differ.", "known_errors": "Against PySCF's r²SCAN with all electrons in 11 small molecules, the gradients at In, Ga and Zn were on average 10 to 12% too small with the usual potentials, and 2 to 4% with semicore ones, which free the next s and p shells. With either they were about 4% too small at O, and 3% too large at H. In four cells of amorphous InGaZnO₄, semicore potentials raised In's by 10%, Ga's by 9% and Zn's by 4%. No value here is corrected for that. In five defects' cells with the usual potentials, a cutoff of 600 eV or four k-points moved an element's in r²SCAN by under 1% on average. No larger cell was tried, and no second code has repeated a film.", "lab_check": "Against seven measured couplings of Zn, Ga and O in crystalline oxides and hydroxides, r²SCAN's median miss was 20%, which misses our bar of 15%, LAK's 20% and HSE06's 18%. r²SCAN's were 20 to 26% too small at three Ga, 43% at the one Zn, and up to 17% too large at three O. With semicore potentials, which we tried afterwards, its median miss was 18%. We found none at In or H, or in a film.", "series": "Quadrupole couplings: single H atoms in oxygen vacancies in amorphous In–Ga–Zn oxide (In:Ga:Zn = 2:1:1)", "cell": {"name": "cell 3, site 140", "atoms_with_no_defect": "In36 Ga18 Zn18 O99", "side_Å": 13.0, "film's_density_g/cm³": 6.1}, "charge": "+1", "hydrogen_is": "H on metal", "metals_about_the_vacant_site_in_the_perfect_film": "GaZn2", "atoms_within_4_Å_of_the_defect_or_described_below,_by_their_numbers_in_this_cell,_xyz_in_Å": "the vacant site: 0.15 -0.28 0.28; H 170: 0.00 0.00 0.00; Ga 38: -0.68 -0.45 -1.39; Zn 67: 1.07 1.48 0.31; O 143: 2.71 0.58 0.13; Zn 57: 2.80 -1.26 0.65; O 129: -2.30 -1.40 -0.96; O 99: -1.22 0.96 -2.41; O 155: 1.54 -2.39 1.76; O 132: 0.08 -1.85 -2.33; Zn 60: 0.19 -1.58 2.99; O 108: 0.37 2.94 -0.66; O 79: -1.14 -2.54 1.94; O 152: 0.95 2.44 2.04; Zn 55: -2.69 -1.91 0.98; Ga 39: -1.12 2.70 -1.68; O 109: -0.29 0.18 3.65; Ga 45: 0.43 -3.71 0.96; O 167: -2.05 2.23 2.10; In 21: 1.66 0.97 3.55; Zn 54: -1.41 -3.11 -1.83; O 107: -0.86 -4.07 -0.34", "nuclei": [{"nucleus": "²H of atom 170", "is": "an H on metal", "neighbours_(and_how_many_O_each_metal_has)": "Ga at 1.61 Å (3 O), Zn at 1.85 Å (3 O); nearest O at 2.78 and 2.86 Å", "C_Q_MHz": {"r²SCAN": 0.073, "LAK": 0.076, "HSE06": 0.075}, "η": {"r²SCAN": 0.23, "LAK": 0.23, "HSE06": 0.24}}, {"nucleus": "¹⁷O of atom 79", "is": "the most changed O within 4 Å", "neighbours_(and_how_many_O_each_metal_has)": "Zn at 1.92 Å (4 O), Zn at 1.95 Å (4 O), In at 2.15 Å (6 O), Ga at 2.19 Å (5 O)", "from_the_defect_Å": 3.09, "in_the_perfect_film": "Zn at 1.88 Å (4 O), Zn at 1.89 Å (4 O), In at 2.09 Å (6 O)", "moved_from_there_Å": 0.31, "in_the_perfect_film_in_r²SCAN": {"C_Q_MHz": 4.09, "η": 0.7}, "C_Q_MHz": {"r²SCAN": 2.02, "LAK": 1.92, "HSE06": 2.13}, "η": {"r²SCAN": 0.72, "LAK": 0.72, "HSE06": 0.72}}, {"nucleus": "⁷¹Ga of atom 38", "is": "the nearest metal to an H on metal", "neighbours": "O at 1.82, 1.85 and 1.92 Å; H at 1.61 Å; nearest metal Zn at 2.79 Å", "from_the_defect_Å": 1.61, "in_the_perfect_film": "O at 1.81, 1.83, 1.88 and 1.94 Å; nearest metal Zn at 2.76 Å", "moved_from_there_Å": 0.13, "in_the_perfect_film_in_r²SCAN": {"C_Q_MHz": 19.7, "η": 0.54}, "C_Q_MHz": {"r²SCAN": 18.7, "LAK": 18.6, "HSE06": 19.4}, "η": {"r²SCAN": 0.17, "LAK": 0.17, "HSE06": 0.19}}], "other_atoms_within_4_Å": {"columns": "the atom (and its neighbours), its distance from the defect in Å, C_Q in MHz in the perfect film in r²SCAN, the same here in r²SCAN, LAK and HSE06, and η here in r²SCAN", "rows": ["Zn 67 (3 O and 1 H, was 4 O) 1.85 -17.2 29.3 29.4 -29.9 0.97", "O 143 (GaZn2, was GaZn3) 2.71 4.35 5.55 5.19 5.71 0.40", "Zn 57 (4 O) 2.85 -19.6 19.9 20.3 20.3 0.55", "O 129 (Ga2Zn2) 2.86 -2.09 2.27 2.11 2.37 0.95", "O 99 (InGa2) 2.86 5.69 5.49 5.09 5.74 0.17", "O 155 (InGaZn2) 2.93 2.90 1.85 1.80 1.90 0.66", "O 132 (InGaZn2) 2.97 -2.48 2.63 -2.44 2.82 0.96", "Zn 60 (4 O) 3.01 20.1 -19.0 -19.2 -19.7 0.72", "O 108 (InGaZn) 3.04 -3.55 3.73 3.39 3.97 0.90", "O 152 (In3Zn) 3.32 4.27 4.27 3.99 4.49 0.10", "Zn 55 (4 O) 3.35 -11.4 -11.1 -11.3 -11.6 0.59", "Ga 39 (4 O) 3.37 8.2 10.3 10.3 10.9 0.34", "O 109 (In3Zn, was In2Zn) 3.43 2.13 -1.51 -1.36 -1.63 0.69", "Ga 45 (5 O, was 4 O) 3.51 -10.0 12.8 -12.9 13.4 0.99", "O 167 (In2Ga) 3.69 4.91 4.86 4.44 5.10 0.74", "In 21 (5 O) 3.81 292 287 284 304 0.73", "Zn 54 (4 O) 3.86 20.9 25.0 25.5 25.5 0.74", "O 107 (InGaZn) 3.97 5.13 5.08 4.80 5.27 0.05"]}, "run_times": ["r²SCAN ground state, with core levels and field gradients, in VASP, 2 runs (171 atoms): 582 to 623 s each on 16 vCPUs (Intel Xeon).", "LAK ground state, with core levels and field gradients, in VASP (171 atoms): 1,100 s on 16 vCPUs (AMD EPYC).", "HSE06 ground state, with core levels and field gradients, in VASP (171 atoms): 2,975 s on 16 vCPUs (Intel Xeon)."]}